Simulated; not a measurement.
{"formula": "GaVO3", "space_group": "Cmcm", "property": "lattice thermal conductivity", "of": {"temperature_K": 300}, "method": {"name": "the phonons' Boltzmann equation with three-phonon, four-phonon and isotope scattering but none by spins, and wave-like tunnelling between branches, on forces from r²SCAN+U", "program": "The DFT code, phono3py 4.13 and FourPhonon 1.3, with our own scripts for the force constants", "known_error": "In our test of r²SCAN near 300 K on 44 crystals that are bonded in three dimensions, it lay typically 13% above single crystals' measured values and 50% above polycrystals', and one in ten was off by a factor of 2. None of those was a metal or a magnet, or held hydrogen."}, "notes": ["The conductivity is a mean over directions, for the perfect lattice as it is at 0 K, whether or not that survives to this temperature.", "The force constants were fitted to the forces in 64 randomly displaced supercells, with Born charges found by perturbation theory with PBEsol+U, on the crystal as relaxed in that, with a U of 2.4 eV on V.", "The strongest bonds set the cubic forces' share, which says little of a loosely held atom.", "The carriers' medians are weighted by the heat that each mode carries, and that of the free path needn't be the product of the other two. These medians follow whichever modes still carry the heat, so more scattering can raise them.", "The carriers' speed along a direction is only its part that way, and the figures that name no direction are of the mean.", "Branches are counted from the lowest at each wavevector.", "The phonons' mesh has 810 wavevectors, and a listed mode's share of the heat is that of all its equivalent wavevectors together. The modes nearest Γ also stand for the longer waves that the mesh misses, so their shares, and those of the lowest frequencies, depend on the mesh.", "Tunnelling between branches is in the conductivity, and is left out of the shares of the heat and of the medians.", "The grains' walls are taken to scatter every phonon. The values by axis within one grain include tunnelling.", "The crystal is taken as perfectly ordered, and any mixing of its elements on one kind of site, as in a solid solution, would usually lower the conductivity, and greatly if their masses differ widely.", "An element's sites are numbered in the order in which the structure lists them.", "The heat capacity and the diffusivity too are the vibrations' alone.", "Wavevectors q are in the reciprocal axes of the conventional cell. After ≡ comes the shortest equivalent one.", "The remaining notes are on the crystal's structure and ground state.", "In our tests on oxides, the gap in r²SCAN with a U missed measured ones by 0.5 eV on average, and was about as often too wide as too narrow.", "r²SCAN+U can choose the wrong magnetic order, or give one to a crystal that really has none."], "caution": "The crystal's structure or ground state is in some doubt; see the notes after the results.", "values": {"conductivity_W_per_m_K": 20, "conductivity_by_axis_W_per_m_K": {"a": 30, "b": 12, "c": 18}, "isotopically_pure_conductivity_W_per_m_K": 20, "conductivity_in_100_nm_grains_W_per_m_K": 13, "conductivity_by_axis_within_one_100_nm_grain_W_per_m_K": {"a": 19, "b": 7.5, "c": 12}, "frequency_below_which_heat_is_carried_in_100_nm_grains_cm-1": {"50%": 143, "90%": 295}, "percent_of_heat_by_the_lowest_three_branches_in_100_nm_grains": 51, "lattice_thermal_diffusivity_mm2_per_s": 6.7, "isochoric_heat_capacity_MJ_per_m3_K": 2.99, "heat_carriers": {"median_free_path_nm": 35, "median_speed_km_per_s": 4.0, "median_lifetime_ps": 7.9, "percent_of_heat_capacity_that_carries_half_the_heat": 1.8}, "heat_carriers_along_the_best_direction": {"median_speed_km_per_s": 3.6, "median_lifetime_ps": 7.8, "percent_of_heat_capacity_that_carries_half_the_heat": 1.1}, "heat_carriers_along_the_worst_direction": {"median_speed_km_per_s": 3.2, "median_lifetime_ps": 10, "percent_of_heat_capacity_that_carries_half_the_heat": 0.36}, "frequency_below_which_heat_is_carried_cm-1": {"50%": 109, "90%": 261}, "percent_of_heat_by_frequency_cm-1": {"0 to 50": 16, "50 to 100": 29, "100 to 150": 22, "150 to 200": 13, "200 to 250": 9, "250 to 300": 5, "300 to 350": 2, "over 350": 4}, "percent_of_heat_by_branch": {"1": 16, "2": 30, "3": 18, "4": 9, "5": 5, "6": 3, "7 to 30": 18}, "modes_that_carry_the_most_heat": [{"branch": 2, "at": "q = (1/15, 0, 0)", "equivalent_wavevectors": 2, "frequency_cm-1": 36, "speed_km_per_s": 5.0, "lifetime_ps": 180, "percent_of_heat": 4.0}, {"branch": 3, "at": "q = (1/15, 0, 0)", "equivalent_wavevectors": 2, "frequency_cm-1": 56, "speed_km_per_s": 7.7, "lifetime_ps": 57, "percent_of_heat": 2.9}, {"branch": 2, "at": "q = (1/15, 0, 1/9)", "equivalent_wavevectors": 4, "frequency_cm-1": 49, "speed_km_per_s": 4.8, "lifetime_ps": 76, "percent_of_heat": 2.7}, {"branch": 3, "at": "q = (0, 0, 1/9)", "equivalent_wavevectors": 2, "frequency_cm-1": 57, "speed_km_per_s": 8.0, "lifetime_ps": 45, "percent_of_heat": 2.3}, {"branch": 2, "at": "q = (0, 1/3, 0)", "equivalent_wavevectors": 2, "frequency_cm-1": 44, "speed_km_per_s": 4.4, "lifetime_ps": 99, "percent_of_heat": 2.3}, {"branch": 2, "at": "q = (1/15, 1/3, 0)", "equivalent_wavevectors": 4, "frequency_cm-1": 46, "speed_km_per_s": 4.0, "lifetime_ps": 55, "percent_of_heat": 1.6}, {"branch": 3, "at": "q = (0, 1/3, 0)", "equivalent_wavevectors": 2, "frequency_cm-1": 73, "speed_km_per_s": 7.8, "lifetime_ps": 21, "percent_of_heat": 1.5}, {"branch": 1, "at": "q = (0, 1/3, 1/9)", "equivalent_wavevectors": 4, "frequency_cm-1": 48, "speed_km_per_s": 4.0, "lifetime_ps": 51, "percent_of_heat": 1.5}], "heat_capacity_weighted_anharmonic_linewidth_percent_of_frequency": 1.2, "cubic_forces_at_classical_thermal_displacements_percent_of_harmonic": 14, "four_phonon_percent_of_heat_carrying_phonons_scattering": 3, "tunnelling_percent_of_conductivity": 2}, "structure": {"cell": {"a": 3.088, "b": 12.163, "c": 5.375}, "sites": [["Ga", "4c", 0, 0.0618, 0.25], ["V", "4c", 0, 0.3102, 0.25], ["O", "4c", 0, 0.4791, 0.25], ["O", "8f", 0, 0.169, 0.0056]], "relaxed_in": "r²SCAN+U (U = 1 eV on V)", "starting_structure": "a calculated one from the Alexandria database"}, "ground_state": {"method": "r²SCAN+U", "program": "dft", "energy_above_hull_meV_per_atom": 74, "magnetic_order": "antiferromagnetic"}, "notes_on_the_results": {"notes": ["The forces are those of the antiferromagnetic state that was calculated, at 0 K. Its spins or orbitals then have less symmetry than the crystal, so the fit averages the force constants over their domains, and misses the harmonic forces by 0.9%. Heat that the spins carry is left out, and so is their scattering of phonons. That scattering would lower the lattice's part, above all where the spins are disordered. In our test at 300 K, MnF₂, MnO and MnTe, and NiO and Fe₂O₃ with a U, came out at 0.7 to 1.4 times their measured conductivities, but Cr₂O₃ at 3.4 times.", "The conductivity would be 3% higher without four-phonon scattering, and 2% lower in the relaxation-time approximation.", "Our own correction for the longest sound waves, which phono3py's mesh samples poorly, gives 11% of the conductivity.", "By the fitted force constants, the lowest optical mode at Γ is 77 cm⁻¹, moving the atoms mostly along a, with 84% of its kinetic energy on Ga and 15% on O (15% on O1); and the lowest mode of the waves that double the cell, at the zone-boundary point q = (1, 0, 0) ≡ (0, 1, 0), is 71 cm⁻¹, moving the atoms mostly along a, with 78% of its kinetic energy on Ga and 16% on O (15% on O1). A mode can be low because its atoms are heavy, so these shares needn't show which atom is held most loosely.", "A separate calculation of its harmonic spectrum, by frozen waves, found no imaginary mode at its own wavevectors.", "The remaining notes are on the crystal's structure and ground state.", "The crystal lies 74 meV per atom above another structure of this formula, one from our own calculations in space group C2/c."]}, "run_times": {"this_property": ["Drawing of randomly displaced supercells: 3 s on 4 vCPUs (Intel Xeon).", "r²SCAN+U single point, 68 runs (spin-polarised): from 8 s (60 atoms, 4 k-points) to 89 s (100 atoms, 9 k-points) on 16 vCPUs, summing to 34 min.", "PBEsol+U single point, 4 runs (20 atoms, spin-polarised): from 9 s (3×3×3 k-mesh, light settings) to 22 s (60 k-points) on 4 vCPUs (AMD EPYC), summing to 57 s.", "PBEsol+U single point (20 atoms, 210 k-points, spin-polarised): 20 s on 16 vCPUs (AMD EPYC).", "PBEsol+U search for the lowest filling of the orbitals, 2 runs (20 atoms, 18 k-points, spin-polarised, light settings): 10 to 11 s each on 4 vCPUs (AMD EPYC).", "PBEsol+U relaxation (20 atoms, 60 k-points, spin-polarised, 6 steps): 14 s on 16 vCPUs (AMD EPYC).", "PBEsol+U single point with band energies, 2 runs (20 atoms, 210 k-points, spin-polarised): 17 s (bands at 25 k-points) and 28 s (bands at 236 k-points) on 16 vCPUs (AMD EPYC).", "PBEsol+U DFPT permittivity and Born charges with their ground state (20 atoms, 100 k-points, further k-points of its own for the field's response, spin-polarised): 42 s on 16 vCPUs (AMD EPYC).", "phono3py and FourPhonon, phonon Boltzmann transport with three-phonon scattering and randomly sampled four-phonon processes, after a fit of force constants to given forces (10 atoms, 810 three-phonon q-points): 2.9 min on 16 vCPUs (AMD EPYC).", "Together these used 10 vCPU-hours."]}}